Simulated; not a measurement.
{"formula": "Ca2CuZn2P3", "space_group": "P6_3/mmc", "property": "infrared spectrum", "method": {"name": "r²SCAN, from the harmonic vibrations at Γ and the Born charges", "program": "dft", "known_error": "In our tests of r²SCAN on 200 measured infrared and Raman lines of 41 crystals, half of the frequencies were within 1.6% and nine in ten within 7%, soft ones worst, but no intensity was compared with a measurement."}, "notes": ["By symmetry, the optical modes are 3A1g + 3E1g + 5E2g, seen in Raman spectra alone; 4A2u + 4E1u, seen in infrared spectra alone; and 5B1g + 3B2u + 3E2u, seen in neither.", "The lines are at their harmonic, transverse frequencies. Stability away from Γ wasn't calculated. Intensities are areas, averaged over directions and for a mole of the formula as it's written. A relative one has the largest as 100, and is null where symmetry forbids the line. Brackets give the direction of the field that is absorbed. Only the main shares of the kinetic energy are given. A line with no motion named may still stretch bonds."], "caution": "Some of these results are doubtful; see the notes after them.", "structure": {"cell": {"a": 4.015, "c": 21.465}, "sites": [["Ca", "4e", 0, 0, 0.1586], ["Cu", "2c", "1/3", "2/3", 0.25], ["Zn", "4f", "1/3", "2/3", 0.5424], ["P", "2d", "1/3", "2/3", 0.75], ["P", "4f", "1/3", "2/3", 0.0749]], "relaxed_in": "r²SCAN", "starting_structure": "a measured one from the Crystallography Open Database"}, "values": {"infrared_active_lines": 8, "strongest_line_cm-1": 272, "its_intensity_km_per_mol": 1617, "total_intensity_km_per_mol": 3675, "highest_polar_longitudinal_frequency_cm-1": 335, "lines": [{"frequency_cm-1": 44, "symmetry": "E2g", "relative_intensity": null, "raman_active": true, "kinetic_energy": "Cu 30%, Ca 26%, P 24%"}, {"frequency_cm-1": 50, "symmetry": "E2u", "relative_intensity": null, "raman_active": false, "kinetic_energy": "Zn 65%, P 25%"}, {"frequency_cm-1": 76, "symmetry": "B2u", "relative_intensity": null, "raman_active": false, "kinetic_energy": "Zn 68%, P 23%"}, {"frequency_cm-1": 77, "symmetry": "E1g", "relative_intensity": null, "raman_active": true, "kinetic_energy": "Zn 63%, P 25%"}, {"frequency_cm-1": 83, "symmetry": "B1g", "relative_intensity": null, "raman_active": false, "kinetic_energy": "Cu 64%, Ca 19%"}, {"frequency_cm-1": 87, "symmetry": "E1u (⊥ c)", "relative_intensity": 0, "raman_active": false, "kinetic_energy": "Cu 39%, Zn 35%, P 22%"}, {"frequency_cm-1": 95, "symmetry": "E2g", "relative_intensity": null, "raman_active": true, "kinetic_energy": "Zn 50%, Cu 26%, P 23%"}, {"frequency_cm-1": 112, "symmetry": "A2u (∥ c)", "relative_intensity": 0, "raman_active": false, "kinetic_energy": "Cu 65%, Zn 27%"}, {"frequency_cm-1": 134, "symmetry": "A1g", "relative_intensity": null, "raman_active": true, "kinetic_energy": "Zn 99%"}, {"frequency_cm-1": 134, "symmetry": "B1g", "relative_intensity": null, "raman_active": false, "kinetic_energy": "Zn 94%"}, {"frequency_cm-1": 157, "symmetry": "E2u", "relative_intensity": null, "raman_active": false, "kinetic_energy": "Ca 86%"}, {"frequency_cm-1": 158, "symmetry": "E1g", "relative_intensity": null, "raman_active": true, "kinetic_energy": "Ca 85%, Zn 15%"}, {"frequency_cm-1": 170, "symmetry": "E1u (⊥ c)", "relative_intensity": 14, "raman_active": false, "kinetic_energy": "Ca 68%, Cu 21%"}, {"frequency_cm-1": 171, "symmetry": "E2g", "relative_intensity": null, "raman_active": true, "kinetic_energy": "Ca 68%, Cu 20%"}, {"frequency_cm-1": 172, "symmetry": "B1g", "relative_intensity": null, "raman_active": false, "kinetic_energy": "P 35%, Ca 31%, Cu 30%"}, {"frequency_cm-1": 183, "symmetry": "A2u (∥ c)", "relative_intensity": 4, "raman_active": false, "kinetic_energy": "P 49%, Zn 19%, Cu 17%"}, {"frequency_cm-1": 215, "symmetry": "A2u (∥ c)", "relative_intensity": 84, "raman_active": false, "kinetic_energy": "Ca 52%, P 46%"}, {"frequency_cm-1": 225, "symmetry": "A1g", "relative_intensity": null, "raman_active": true, "kinetic_energy": "Ca 72%, P 27%"}, {"frequency_cm-1": 241, "symmetry": "B2u", "relative_intensity": null, "raman_active": false, "kinetic_energy": "Ca 64%, Zn 24%"}, {"frequency_cm-1": 266, "symmetry": "B1g", "relative_intensity": null, "raman_active": false, "kinetic_energy": "P 79%, Ca 21%"}, {"frequency_cm-1": 272, "symmetry": "A2u (∥ c)", "relative_intensity": 0, "raman_active": false, "kinetic_energy": "P 71%, Zn 18%", "motion": "stretches Zn–P"}, {"frequency_cm-1": 272, "symmetry": "E2u", "relative_intensity": null, "raman_active": false, "kinetic_energy": "P 75%, Zn 21%", "motion": "stretches Zn–P"}, {"frequency_cm-1": 272, "symmetry": "E1u (⊥ c)", "relative_intensity": 100, "raman_active": false, "kinetic_energy": "P 75%, Zn 21%", "motion": "stretches Zn–P"}, {"frequency_cm-1": 283, "symmetry": "E1g", "relative_intensity": null, "raman_active": true, "kinetic_energy": "P 75%, Zn 22%", "motion": "stretches Zn–P"}, {"frequency_cm-1": 283, "symmetry": "E2g", "relative_intensity": null, "raman_active": true, "kinetic_energy": "P 75%, Zn 22%", "motion": "stretches Zn–P"}, {"frequency_cm-1": 301, "symmetry": "E1u (⊥ c)", "relative_intensity": 25, "raman_active": false, "kinetic_energy": "P 76%, Cu 23%", "motion": "stretches Cu–P"}, {"frequency_cm-1": 301, "symmetry": "E2g", "relative_intensity": null, "raman_active": true, "kinetic_energy": "P 76%, Cu 23%", "motion": "stretches Cu–P"}, {"frequency_cm-1": 309, "symmetry": "B2u", "relative_intensity": null, "raman_active": false, "kinetic_energy": "P 64%, Ca 27%", "motion": "stretches Zn–P"}, {"frequency_cm-1": 322, "symmetry": "A1g", "relative_intensity": null, "raman_active": true, "kinetic_energy": "P 73%, Ca 26%", "motion": "stretches Zn–P"}, {"frequency_cm-1": 323, "symmetry": "B1g", "relative_intensity": null, "raman_active": false, "kinetic_energy": "P 71%, Ca 28%", "motion": "stretches Zn–P"}]}, "ground_state": {"method": "r²SCAN", "program": "dft", "energy_above_hull_meV_per_atom": 0, "magnetic_order": "none"}, "notes_on_the_results": {"notes": ["The second strongest line, at 215 cm⁻¹, is 84% as strong as the strongest, so a small error could make them change places.", "The Born charges, as means over directions and each element's atoms, are 2.57 for Ca, 0.13 for Cu, 1.73 for Zn and −2.91 for P.", "The remaining notes are on the crystal's structure and ground state.", "In r²SCAN, a gap as narrow as this crystal's is often half the real one, or less."]}, "run_times": {"this_property": ["r²SCAN DFPT Γ-point phonons, permittivity and Born charges with their ground state (16 atoms, 162 k-points, 162-point k-mesh for the density and further k-points of its own for the field's response): 1.8 min on 16 vCPUs (AMD EPYC)."]}}